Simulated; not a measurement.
{"material": "amorphous Si₅₁Al₂₃B₁₆Ca₁₀ oxynitride with 29% N", "family": "silicate glasses and oxynitrides", "design": {"base": "Si", "second": "Ca", "second_percent": 10, "third": "Al", "third_percent": 23, "fourth": "B", "fourth_percent": 16, "nitrogen": 29}, "nominal_atomic_percent": {"Al": 9.24, "B": 6.43, "Ca": 4.02, "N": 17.35, "O": 42.48, "Si": 20.49}, "method": "One cell of this glass, which learned potentials quenched from the melt and DFT then relaxed. One cell's values scatter about the glass's. Springs kept the hot anions from pairing. So fast a quench leaves more disorder than a real glass has, and the composition may really crystallise or unmix. VASP then calculated the cells in r²SCAN+rVV10 at one k-point, without spin. A cell counts as relaxed if no force is over 0.15 eV/Å. A learned potential proposes how the ions follow a strain or a field, and directions in which it slides are pinned. That can leave one cell's modulus a fifth too high. The moduli are Voigt's averages, an upper bound. Neighbours are counted within 1.32 times the cation's usual distance to its three nearest anions, and their means are over the cations. The mean bond length averages each kind of bond's median. The formation energy is from the elements' crystals and molecules, whose runs had their own cutoff and k-meshes, with no correction. The electrons' responses are plain r²SCAN's. The spectrum is of independent electrons on a finer mesh, with the empty bands raised by HSE06's shift. Tauc's line is fitted where α is 30,000 to 200,000 per cm, and no gap is given where it ends well below the cells' lowest transitions. The index is at 633 nm, from ε∞ in a finite field, with that spectrum's dispersion.", "check_against_measurements": {"summary": "Against measurements on dense films and bulk glasses of oxides and oxynitrides, this method's mean error, and its root-mean-square error in a change, were: density 1% low and 5% (45 cases); Young's modulus 18% low and 21% (29 cases); index 1% high and 3% (34 cases); dielectric constant κ 3% low and 37% (76 cases); Tauc gap 13% low and 23% (31 cases, and 1 with no value). Over amorphous materials of all sorts, they were 1% high and 2% for 50 bond lengths, and 1% high and 13% for 53 coordination numbers. No formation energy or thermal conductivity was compared.", "properties": {"density": {"bar": "met", "least_change_taken_as_resolved": "12%"}, "Young's modulus": {"bar": "missed, with an error in a change of 21% (23% among films), against a bar of 11% and 64% for predicting no change", "least_change_taken_as_resolved": "26%"}, "refractive index": {"bar": "missed, with an error in a change of 4.1% among films, against a bar of 3.5% and 19% for predicting no change", "least_change_taken_as_resolved": "7%"}, "dielectric constant κ": {"bar": "missed, with an error in a change of 37% (45% among films), against a bar of 15% and 90% for predicting no change", "least_change_taken_as_resolved": "45%"}, "Tauc gap": {"bar": "missed, with an error in a change of 23%, against a bar of 9% and 39% for predicting no change", "least_change_taken_as_resolved": "26%"}, "mean bond length": {"bar": "missed, with an error in a change of 2.7% among films, against a bar of 2% and 22% for predicting no change", "least_change_taken_as_resolved": "4%"}, "mean coordination number": {"bar": "missed, with an error in a change of 13% (15% among films), against a bar of 10% and 69% for predicting no change", "least_change_taken_as_resolved": "17%"}}}, "caution": "Some of these results are doubtful; see the notes after them.", "atoms_in_the_cell": {"Al": 9, "B": 7, "Ca": 4, "N": 18, "O": 43, "Si": 21}, "density_g_per_cm3": 2.798, "youngs_modulus_gpa": 123.997, "mean_coordination": 4.195, "mean_bond_length_angstrom": 1.81, "formation_energy_ev_per_atom": -2.382, "static_dielectric_constant": 7.884, "refractive_index": 1.731, "tauc_gap_ev": 5.161, "bulk_modulus_gpa": 82.219, "shear_modulus_gpa": 49.653, "electronic_dielectric_constant": 2.938, "hse06_gap_between_levels_at_gamma_ev": 4.094, "failures": [], "structure_from_the_learned_potential": {"cubic_cell_side_angstrom": 10.619, "positions_angstrom": {"Al": [[6.746, 1.61, 5.081], [7.216, 8.807, 5.204], [6.863, 5.857, 6.7], [4.46, 8.295, 9.186], [8.316, 3.3, 7.359], [10.335, 10.485, 6.437], [4.047, 0.941, 10.509], [9.737, 1.171, 9.55], [8.125, 3.788, 10.279]], "B": [[6.866, 6.59, 9.674], [2.782, 4.015, 1.925], [7.84, 7.688, 7.699], [6.4, 4.227, 4.755], [5.155, 7.566, 6.958], [7.356, 6.528, 3.439], [4.348, 5.114, 5.939]], "Ca": [[9.607, 6.14, 5.036], [6.937, 0.318, 8.231], [2.535, 1.556, 4.069], [6.2, 1.692, 2.159]], "N": [[10.391, 1.076, 4.89], [3.248, 4.913, 1.011], [9.379, 3.077, 8.935], [9.636, 10.073, 2.479], [1.159, 4.125, 10.038], [6.635, 7.796, 6.794], [5.52, 8.881, 4.132], [4.996, 6.011, 6.901], [1.667, 3.004, 1.837], [5.439, 6.653, 9.451], [2.884, 5.739, 8.704], [10.521, 1.847, 0.479], [8.271, 5.671, 2.693], [4.126, 8.493, 7.314], [9.643, 4.6, 0.992], [9.056, 7.516, 7.027], [2.935, 5.016, 5.892], [8.884, 7.854, 0.963]], "O": [[0.447, 8.19, 8.912], [0.883, 6.541, 6.877], [6.323, 10.423, 5.922], [7.77, 0.86, 3.833], [1.141, 3.363, 4.75], [7.234, 2.098, 6.682], [2.535, 7.865, 5.318], [9.451, 3.612, 5.983], [4.815, 2.502, 0.41], [3.498, 7.233, 3.052], [5.678, 9.423, 9.832], [7.14, 9.988, 1.467], [4.85, 1.248, 8.921], [5.29, 8.093, 1.452], [2.944, 8.716, 9.872], [5.094, 4.256, 5.208], [8.837, 10.438, 10.31], [1.332, 5.94, 3.951], [6.788, 3.158, 4.055], [7.939, 7.526, 4.175], [7.286, 5.193, 5.157], [7.549, 5.651, 10.531], [9.541, 3.258, 3.415], [1.037, 4.062, 7.468], [7.686, 7.515, 9.061], [4.875, 3.948, 8.672], [7.641, 3.189, 1.369], [3.473, 10.318, 5.451], [1.094, 8.454, 3.231], [5.996, 6.407, 3.254], [2.364, 0.951, 10.526], [1.481, 6.734, 0.201], [1.585, 0.337, 2.373], [4.694, 0.05, 1.26], [3.214, 4.015, 3.345], [0.811, 9.228, 0.665], [5.084, 1.159, 4.233], [6.989, 2.623, 9.511], [8.948, 9.692, 5.289], [10.045, 5.696, 8.804], [1.328, 9.731, 6.69], [9.653, 0.508, 7.89], [7.52, 4.79, 7.828]], "Si": [[9.198, 0.139, 3.995], [4.566, 5.519, 8.583], [0.623, 9.608, 2.205], [10.365, 7.066, 7.989], [8.773, 6.253, 1.093], [5.02, 10.274, 4.89], [2.165, 4.585, 4.425], [10.203, 2.774, 4.834], [5.049, 7.7, 3.009], [1.456, 8.214, 10.194], [8.63, 4.036, 2.338], [0.058, 4.174, 8.776], [1.43, 1.444, 1.096], [1.977, 5.374, 7.278], [2.771, 9.088, 6.347], [2.135, 7.4, 3.849], [5.731, 9.503, 0.841], [5.386, 2.688, 9.521], [0.358, 3.504, 0.753], [8.69, 9.506, 1.046], [2.277, 5.363, 10.371]]}}, "structure_relaxed_by_dft": {"cubic_cell_side_angstrom": 10.603, "positions_angstrom": {"Al": [[6.716, 1.615, 5.061], [7.19, 8.806, 5.185], [6.85, 5.866, 6.686], [4.461, 8.305, 9.175], [8.294, 3.295, 7.35], [10.304, 10.461, 6.433], [4.049, 0.887, 10.469], [9.709, 1.175, 9.542], [8.112, 3.775, 10.27]], "B": [[6.868, 6.601, 9.658], [2.813, 4.014, 1.901], [7.844, 7.703, 7.676], [6.39, 4.221, 4.742], [5.147, 7.574, 6.941], [7.314, 6.477, 3.484], [4.344, 5.09, 5.938]], "Ca": [[9.617, 6.204, 5.006], [6.923, 0.317, 8.185], [2.544, 1.565, 4.072], [6.193, 1.676, 2.149]], "N": [[10.373, 1.071, 4.891], [3.295, 4.901, 0.989], [9.362, 3.077, 8.928], [9.621, 10.066, 2.484], [1.15, 4.129, 10.031], [6.623, 7.8, 6.782], [5.494, 8.861, 4.108], [4.983, 6.013, 6.879], [1.703, 2.993, 1.817], [5.446, 6.665, 9.421], [2.884, 5.74, 8.696], [10.515, 1.84, 0.483], [8.228, 5.647, 2.702], [4.12, 8.504, 7.31], [9.631, 4.593, 1.019], [9.067, 7.532, 7.014], [2.933, 5.003, 5.886], [8.873, 7.833, 0.971]], "O": [[0.468, 8.18, 8.919], [0.886, 6.541, 6.86], [6.294, 10.412, 5.89], [7.745, 0.861, 3.825], [1.141, 3.361, 4.744], [7.204, 2.106, 6.661], [2.567, 7.844, 5.306], [9.428, 3.606, 5.977], [4.806, 2.455, 0.398], [3.461, 7.255, 2.986], [5.673, 9.442, 9.819], [7.13, 9.979, 1.48], [4.829, 1.244, 8.869], [5.319, 8.049, 1.431], [2.957, 8.703, 9.892], [5.096, 4.206, 5.231], [8.825, 10.418, 10.303], [1.333, 5.932, 3.944], [6.796, 3.169, 4.021], [7.906, 7.514, 4.176], [7.263, 5.224, 5.124], [7.547, 5.635, 10.509], [9.536, 3.231, 3.407], [1.035, 4.055, 7.462], [7.7, 7.513, 9.043], [4.868, 3.95, 8.663], [7.639, 3.155, 1.357], [3.443, 10.31, 5.424], [1.061, 8.449, 3.273], [5.945, 6.371, 3.281], [2.365, 0.92, 10.502], [1.49, 6.715, 0.233], [1.604, 0.332, 2.384], [4.674, 0.025, 1.276], [3.226, 4.025, 3.337], [0.814, 9.205, 0.691], [5.057, 1.171, 4.214], [6.976, 2.611, 9.481], [8.914, 9.682, 5.288], [10.039, 5.703, 8.795], [1.307, 9.697, 6.678], [9.609, 0.508, 7.882], [7.511, 4.794, 7.802]], "Si": [[9.176, 0.147, 3.996], [4.564, 5.522, 8.571], [0.62, 9.601, 2.227], [10.36, 7.073, 7.98], [8.746, 6.232, 1.108], [4.99, 10.257, 4.858], [2.173, 4.577, 4.42], [10.188, 2.767, 4.834], [5.029, 7.672, 2.986], [1.465, 8.196, 10.207], [8.6, 4.014, 2.355], [0.052, 4.176, 8.77], [1.438, 1.431, 1.09], [1.976, 5.371, 7.269], [2.765, 9.073, 6.346], [2.131, 7.396, 3.842], [5.73, 9.48, 0.851], [5.371, 2.673, 9.493], [0.365, 3.493, 0.765], [8.68, 9.486, 1.054], [2.288, 5.35, 10.364]]}}, "notes_on_the_results": {"known_limit": "Over the 6 cells of amorphous Si₅₁Al₂₃B₁₆Ca₁₀ oxynitride with 29% N, 2 of the 38 B atoms have only two neighbours. The learned potential's fast quench often leaves such atoms, so boron's coordination here, and the properties that depend on it, needn't be a real glass's."}, "run_times": ["melt and quench on the learned potential PET-MAD-S 1.6 (with VASP's single points, to correct its pressure), 6 runs (97 to 102 atoms): 6,095 to 7,608 s each on 4 vCPUs (AMD EPYC).", "r²SCAN+rVV10 relaxation in VASP, 6 runs (97 to 102 atoms): 194 to 420 s each on 16 vCPUs (AMD EPYC, Intel Xeon).", "r²SCAN response to a field in VASP, 4 runs (97 to 102 atoms): 770 to 1,255 s each on 16 vCPUs (AMD EPYC).", "r²SCAN+rVV10 force constants in VASP, 4 runs (97 to 102 atoms): 368 to 760 s each on 16 vCPUs (AMD EPYC, Intel Xeon).", "r²SCAN+rVV10 elastic constants in VASP, 6 runs (97 to 102 atoms): 667 to 954 s each on 16 vCPUs (AMD EPYC, Intel Xeon).", "HSE06 levels in VASP, 4 runs (97 to 102 atoms): 125 to 153 s each on 16 vCPUs (AMD EPYC).", "r²SCAN optical spectrum in VASP, 4 runs (97 to 102 atoms): 553 to 581 s each on 16 vCPUs (AMD EPYC)."]}